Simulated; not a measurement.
{"formula": "ScZr2N3", "space_group": "Immm", "property": "Bader charges", "method": {"name": "r²SCAN, with Bader's analysis of the density", "program": "our DFT code", "known_error": "In our tests on over 100 crystals, our DFT code's and VASP's mean charges of an element differed by 0.01 e in the median, and by about 0.3 e at most, in perchlorates, where our DFT code's match a calculation with all the electrons."}, "notes": ["A Bader charge is not an oxidation state: in a salt it's usually smaller, and in an alloy it also counts how the atoms share the space.", "Our own script averages the atoms' charges, and gives any maximum of the density on a bond between two like atoms of a non-metal or metalloid to those atoms.", "Electrons between the atoms, as in an electride, count as an atom's unless the density has a maximum there."], "structure": {"cell": {"a": 3.218, "b": 4.55, "c": 9.681}, "sites": [["Sc", "2a", 0, 0, 0], ["Zr", "4i", 0, 0, 0.3356], ["N", "2d", 0.5, 0, 0.5], ["N", "4j", 0.5, 0, 0.1644]], "relaxed_in": "r²SCAN", "starting_structure": "a calculated one from the Alexandria database"}, "values": {"mean_charges_e": {"Sc": 1.78, "Zr": 2.04, "N": -1.95}, "mean_basin_volumes_Å3": {"Sc": 8.8, "Zr": 11.4, "N": 13.1}}, "ground_state": {"method": "r²SCAN", "program": "our DFT code", "energy_above_hull_meV_per_atom": 2, "magnetic_order": "none"}, "run_times": {"this_property": ["Our DFT code, r²SCAN single point with Bader charges (6 atoms, 1,125 k-points): 13 s on 4 vCPUs (AMD EPYC)."]}}